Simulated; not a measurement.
{"conductor": "NbAs (TaAs type)", "space_group": "I4_1md (109)", "shape": "a free-standing wire along [100]", "atoms_in_the_bare_cut's_repeat": "Nb3As3", "nominal_diameter_nm_at_r²SCAN's_lattice": 0.62, "series": ["The wires of NbAs (TaAs type) along [100]"], "about": "The ballistic conductance counts the channels that are open along the current, with the atoms at rest. It's the most that this perfect periodic structure could pass, with ideal contacts, and isn't a resistivity: a real line conducts far less once it's longer than a mean free path, and roughness can scatter its surface's states most.", "method": "Plane-wave PAW DFT in VASP, in r²SCAN, PBEsol, RPBE and PBEsol+SOC, at 450 eV, with the datasets As and Nb_pv, about 11 Å of vacuum and no dipole correction. The structure is r²SCAN's, and in PBEsol and RPBE it's scaled evenly to that method's own bulk volume, without being relaxed again. PBEsol+SOC adds spin–orbit coupling to PBEsol's converged potential, without further self-consistency. The self-consistent run, which gives the work function, has a Gaussian smearing of 0.06 eV, and k-points that span 60 Å or more. In its fixed potential we took the bands and their slopes at 104 k-points in r²SCAN, on a mesh that is 10 times as fine near the Fermi level. Our own script then continued each level linearly across its cell of that mesh, found the chemical potential at 300 K, and averaged the number of open channels over the electrons' energies. The bulk's values are calculated likewise, along the same direction, with our tests' finer mesh and shorter step, which may still leave them a few per cent too high. The nominal diameter and cross-section are those of a cylinder that holds the conductor's atoms at the bulk's mean volume for an atom. The excess energy is at 0 K, over as much of the bulk crystal as its atoms make. 1 fΩ m² is 10⁻¹⁵ Ω m², and one quantum is 77.5 µS.", "structure_found_by": "Of the round cuts of about this diameter through the crystal, we took the one that breaks the fewest bonds for its girth and keeps near the formula, by a count of bonds and not by DFT. It keeps r²SCAN's bulk lattice along its axis, in the shortest repeat. PBEsol relaxed all its atoms, both as cut and from a shaken start with no symmetry. The shaken one ended no lower, to within 4 meV, so r²SCAN then relaxed the other. Longer repeats and other packings weren't searched, so it needn't be the lowest form, and a real wire might reconstruct or break up. r²SCAN's relaxation has 0.1 eV of smearing, and k-points that span 40 Å or more. With those it also tried a start with parallel moments and one with mixed signs. No moment of 0.1 μB stayed that lowers the cell by 3 meV, so the final runs start with no spin. r²SCAN was also searched again with its final run's settings, from parallel and mixed moments, and the lowest settled state is taken if it's over 3 meV lower, in that method alone and with no further relaxation.", "tests": "Our sums gave free electrons' exact conductance within 1% in one, two and three dimensions, but they can miscount at a node or a small gap, usually upwards, unless the mesh there is very fine. Several metals' bulk conductances are within about 1% of those that a second code, our DFT code, gave by another method, and CoSi's and CuAl2's within 3%. A finer mesh moved most tested bulks' by at most about 1%. In six wires, of Cu, Ru, Mo, NiAl, CoSi and NbAs, a cutoff of 600 eV, 5 Å more vacuum or denser k-points in the self-consistent run moved r²SCAN's conductance by at most 1.3%, its excess energy by 0.2% and its work function by 0.09 eV (2%). Two other settings matter more. ", "lab_check": "The conductance hasn't been checked against measurements. The work functions missed our check, on 24 clean faces of ten elements, in films of 1.5 nm or more, against Derry, Kern and Worth's recommended values (as arXiv:1902.07811 quotes them). On average r²SCAN's were 0.28 eV (5.9%) off, PBEsol's 0.20 eV (4.2%) and RPBE's 0.41 eV (8.7%), mostly too low, where our mark was 5%. Their changes between faces were 38 to 43% off, against a mark of 35%, though about 89% had the right sign.", "results": {"r²SCAN": {"ballistic_conductance_along": {"[100]": {"in_quanta_of_2e2_over_h": 5.0, "per_area_of_the_cross_section_per_fOhm_m2": 1.26, "the_bulk's_per_fOhm_m2": 0.0468, "over_the_bulk's": 27.0, "quanta_with_the_chemical_potential_shifted_by_eV": {"-0.2": 4.99, "-0.1": 5.0, "+0.1": 4.97, "+0.2": 4.67}, "conductivity_over_the_bulk's_if_all_states_had_one_lifetime": 30.2}}, "density_of_states_at_the_chemical_potential_per_eV_and_atom_of_the_conductor": 0.707, "the_bulk's_density_of_states": 0.0445, "work_function_eV": 4.29, "excess_energy_eV_per_atom": 0.956, "excess_energy_per_nominal_surface_J_m2": 1.35}, "PBEsol": {"lengths_scaled_by": 0.9915, "ballistic_conductance_along": {"[100]": {"in_quanta_of_2e2_over_h": 5.0, "per_area_of_the_cross_section_per_fOhm_m2": 1.28, "the_bulk's_per_fOhm_m2": 0.0501, "over_the_bulk's": 25.6, "quanta_with_the_chemical_potential_shifted_by_eV": {"-0.2": 4.99, "-0.1": 5.0, "+0.1": 4.96, "+0.2": 4.66}, "conductivity_over_the_bulk's_if_all_states_had_one_lifetime": 28.8}}, "density_of_states_at_the_chemical_potential_per_eV_and_atom_of_the_conductor": 0.726, "the_bulk's_density_of_states": 0.0483, "work_function_eV": 4.32, "excess_energy_eV_per_atom": 1.055, "excess_energy_per_nominal_surface_J_m2": 1.52}, "RPBE": {"lengths_scaled_by": 1.0074, "ballistic_conductance_along": {"[100]": {"in_quanta_of_2e2_over_h": 4.99, "per_area_of_the_cross_section_per_fOhm_m2": 1.24, "the_bulk's_per_fOhm_m2": 0.0495, "over_the_bulk's": 25.1, "quanta_with_the_chemical_potential_shifted_by_eV": {"-0.2": 4.98, "-0.1": 4.9, "+0.1": 4.97, "+0.2": 4.52}, "conductivity_over_the_bulk's_if_all_states_had_one_lifetime": 28.5}}, "density_of_states_at_the_chemical_potential_per_eV_and_atom_of_the_conductor": 0.772, "the_bulk's_density_of_states": 0.0529, "work_function_eV": 4.13, "excess_energy_eV_per_atom": 0.757, "excess_energy_per_nominal_surface_J_m2": 1.05}, "PBEsol+SOC": {"lengths_scaled_by": 0.9915, "ballistic_conductance_along": {"[100]": {"in_quanta_of_2e2_over_h": 4.97, "per_area_of_the_cross_section_per_fOhm_m2": 1.28, "the_bulk's_per_fOhm_m2": 0.0419, "over_the_bulk's": 30.4, "quanta_with_the_chemical_potential_shifted_by_eV": {"-0.2": 4.96, "-0.1": 4.65, "+0.1": 4.96, "+0.2": 4.52}, "conductivity_over_the_bulk's_if_all_states_had_one_lifetime": 37.4}}, "density_of_states_at_the_chemical_potential_per_eV_and_atom_of_the_conductor": 0.731, "the_bulk's_density_of_states": 0.0473}}, "agreement_on_the_conductance_per_area": {"[100]": {"range_across_methods_as_percent_of_their_mean": 3, "it_is": "above the bulk's in every method"}}, "inside_the_wire": {"about": "In r²SCAN. The shares of the conductance along [100] weigh each state by its projections on the atoms' spheres, which favour d orbitals.", "a_bond_joins_atoms_of_the_ideal_cut_within_A": 3.16, "percent_of_the_bulk's_bonds_lost": 33, "mean_change_in_a_bond's_length_percent": 0.7, "widest_distance_across_between_nuclei_A": 3.9, "percent_of_atoms_that_lost_a_bond": 100, "percent_of_the_conductance_on_those": 100}, "structure_in_r²SCAN": {"repeat_A": [[3.4692, 0.0, 0.0]], "currents'_directions": {"[100]": [1.0, 0.0, 0.0]}, "atoms_A": [["Nb", 0.0, 3.75, 4.983], ["As", 1.735, 1.776, 5.357], ["Nb", 0.0, 2.44, 7.251], ["As", 1.735, 5.724, 5.357], ["As", 1.735, 3.75, 8.772], ["Nb", 0.0, 5.06, 7.251]]}, "run_times": ["r²SCAN relaxation of a bulk crystal, in VASP, 2 runs (4 atoms): 49 to 277 s each on 16 vCPUs (AMD EPYC).", "r²SCAN bands of a bulk crystal, in VASP (4 atoms): 8,225 s on 32 vCPUs (AMD EPYC).", "PBEsol relaxation of a bulk crystal, in VASP, 2 runs (4 atoms): 22 to 97 s each on 16 vCPUs (AMD EPYC, Intel Xeon).", "PBEsol bands of a bulk crystal, in VASP (4 atoms): 2,937 s on 32 vCPUs (AMD EPYC).", "RPBE relaxation of a bulk crystal, in VASP, 2 runs (4 atoms): 27 to 112 s each on 16 vCPUs (AMD EPYC, Intel Xeon).", "RPBE bands of a bulk crystal, in VASP (4 atoms): 5,113 s on 32 vCPUs (AMD EPYC).", "PBEsol bands with spin–orbit coupling of a bulk crystal, in VASP (4 atoms): 16,429 s on 32 vCPUs (AMD EPYC).", "PBEsol relaxation of a wire, in VASP, 2 runs (6 atoms): 82 to 93 s each on 16 vCPUs (AMD EPYC).", "r²SCAN relaxation of a wire, in VASP (6 atoms): 88 s on 16 vCPUs (AMD EPYC).", "r²SCAN single point of a wire, in VASP, 4 runs (6 atoms): 76 to 251 s each on 16 vCPUs (AMD EPYC, Intel Xeon).", "r²SCAN bands of a wire, in VASP (6 atoms): 549 s on 16 vCPUs (AMD EPYC).", "r²SCAN single point of a bulk crystal, in VASP (4 atoms): 152 s on 16 vCPUs (AMD EPYC).", "PBEsol bands of a wire, in VASP (6 atoms): 271 s on 16 vCPUs (AMD EPYC).", "PBEsol single point of a bulk crystal, in VASP (4 atoms): 66 s on 16 vCPUs (Intel Xeon).", "RPBE bands of a wire, in VASP (6 atoms): 141 s on 16 vCPUs (AMD EPYC).", "RPBE single point of a bulk crystal, in VASP (4 atoms): 87 s on 16 vCPUs (AMD EPYC).", "PBEsol bands with spin–orbit coupling of a wire, in VASP (6 atoms): 413 s on 16 vCPUs (AMD EPYC)."]}